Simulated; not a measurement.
{"formula": "Cs3La2NpSe6", "space_group": "C2/m", "property": "refractive index and optical absorption", "method": {"name": "r²SCAN+rVV10 by independent particles, moved to HSE06's gap, without excitons, local fields, phonons or spin–orbit coupling", "program": "dft", "known_error": "We have no test on magnets, and in our tests on 54 other crystals with direct gaps over 1.2 eV, it missed the refractive index measured below the gap by 3% on average."}, "notes": ["Spin–orbit coupling, which is left out, splits a partly filled f shell, and may change the gap and this spectrum markedly.", "The onsets share the error of HSE06's gap. We have no test on such magnets, and in our tests on four magnetic dioxides of actinides HSE06 missed the measured gap by 0.3 eV on average.", "The remaining notes are on the crystal's structure and ground state.", "A partly filled 5f shell has several states in r²SCAN, and a calculation can end in one that is up to 0.1 eV per atom above the lowest, with another gap and another ranking of the magnetic orders.", "The ground state's moments on neptunium are the spins alone, without the orbital moments that spin–orbit coupling brings. The real moments on neptunium, and their order, may be quite different, or they may vanish.", "r²SCAN puts the filled 5f levels of neptunium too high and the empty ones too low, so the real gap may be much wider than r²SCAN's.", "With spin–orbit coupling a gap in r²SCAN+rVV10 is usually too narrow, so it needn't be nearer the real one than the gap without.", "r²SCAN+rVV10 can choose the wrong magnetic order, or give one to a crystal that really has none."], "caution": "The crystal's structure or ground state is in some doubt; see the notes after the results.", "structure": {"cell": {"a": 7.653, "b": 13.255, "c": 8.703, "beta": 107.02}, "sites": [["Cs", "2a", 0, 0, 0], ["Cs", "4g", 0, 0.3319, 0], ["La", "4h", 0, 0.1664, 0.5], ["Np", "2d", 0, 0.5, 0.5], ["Se", "4i", 0.2362, 0, 0.6928], ["Se", "8j", 0.2281, 0.3361, 0.692]], "relaxed_in": "r²SCAN+rVV10", "starting_structure": "a calculated one from the Alexandria database"}, "values": {"refractive_index_at_long_wavelengths": 2.23, "electronic_permittivity": 4.97, "refractive_index_at_589_nm": 2.42, "refractive_index_at_589_nm_by_polarisation": {"nearly perpendicular to the ab plane": 2.27, "at 30° from b": 2.43, "at 30° from a": 2.56}, "birefringence_at_long_wavelengths": 0.136, "birefringence_at_589_nm": 0.293, "abbe_number": null, "onset_of_direct_absorption_at_1_per_μm_eV": 2.23, "onset_above_band_gap_eV": 0.13, "onset_of_direct_absorption_at_10_per_μm_eV": 3.79, "direct_absorption_at_589_nm_per_μm": 0, "efficiency_of_an_ideal_solar_cell_0.5_μm_thick_by_direct_absorption_percent": 16.7}, "ground_state": {"method": "r²SCAN+rVV10", "program": "dft", "energy_above_hull_meV_per_atom": 1, "magnetic_order": "antiferromagnetic"}, "notes_on_the_results": {"notes": ["Every transition is moved up by 0.91 eV, which makes the least direct gap 2.10 eV, as in HSE06. That is also its band gap, to within 0.02 eV.", "The transition across r²SCAN+rVV10's least direct gap is forbidden or nearly so: its Kane energy 2|p|²/m is under 0.01 eV. The first transition at that point whose mean Kane energy is 1 eV or more lies 1.64 eV higher.", "Some polarisation reaches 1 per μm at 2.19 eV, and at 2.43 eV all of them do, a spread of 0.24 eV. The first polarisation lies at 31° from a and the last at 37° from c, 90° apart.", "Up to 9 eV, the mean ε₂, smoothed by 0.1 eV, has peaks of 1.1 at 2.8 eV, 6.0 at 5.1 eV and 8.1 at 7.6 eV.", "The mean index rises by 0.1208 from 656 to 486 nm, for an Abbe number of 11.8, which doesn't count, since the crystal absorbs at or near those wavelengths.", "Sunlight (AM1.5G) offers 12.6 mA/cm² above the band gap of 2.09 eV, of which a film 500 nm thick on a mirror, with no reflection at its front, absorbs 10.2. With only the radiative loss of a perfect absorber with that gap, a film's efficiency would be 16.7%.", "In a magnet one shift for all transitions is crude, and those within an ion's own shell, which colour many such crystals, are missing. Its magnetic order, with its orbitals, has less symmetry than the given structure, and so adds to any difference between polarisations. Domains, or warmth, would average that part out. With Np, spin–orbit coupling could lower the edge by anything from almost nothing to about 1.2 eV, and no value from this spectrum is corrected for that. If p, d or f levels of Np form a band edge, spin–orbit coupling mixes them, which can brighten a weak or forbidden transition, though not one that parity forbids, and can shrink the spread between polarisations. r²SCAN+rVV10 misplaces the f levels of La and Np, so the transitions from or to them are unreliable.", "The remaining notes are on the crystal's structure and ground state.", "The ground state's band edges weren't searched for again with spin–orbit coupling, so its gap with that may be too wide."]}, "run_times": {"this_property": ["HSE06 single point with band energies, 2 runs (24 atoms, 12 k-points, bands at 6 k-points, spin-polarised): 88 min to 2.6 h each on 32 vCPUs (Intel Xeon).", "PBEsol+U single point, with its SCF unconverged (24 atoms, 4 k-points, spin-polarised): 3.4 min on 4 vCPUs (Intel Xeon).", "PBEsol+U single point, 2 runs (24 atoms, 4 k-points, spin-polarised): 45 s to 11 min each on 4 vCPUs (Intel Xeon).", "PBEsol+U search for the lowest filling of the orbitals (24 atoms, 4 k-points, spin-polarised, light settings): 12 min on 4 vCPUs (Intel Xeon).", "r²SCAN+rVV10 single point with independent-particle optics, with its SCF unconverged, 3 runs (24 atoms, 64 k-points, spin-polarised): from 12 min to 34 min (both of those: 1 k-point for the optics, 112 empty bands) on 16 vCPUs (Intel Xeon), summing to 59 min.", "r²SCAN+rVV10 single point with independent-particle optics, 2 runs (24 atoms, 64 k-points, spin-polarised): 30 min (1 k-point for the optics, 112 empty bands) and 1.8 h (215 empty bands, k·p interpolation between the k-points) on 32 vCPUs (Intel Xeon).", "Together these used 223 vCPU-hours."]}}